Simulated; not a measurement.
{"formula": "Rh3Ir", "space_group": "I4/mmm", "property": "optical response and colour of a metal", "method": {"name": "r²SCAN", "program": "dft", "known_error": "In our tests on 21 metals, its reflectance near 633 nm missed the measured one by 4 percentage points in the median, but by 19 to 28 in copper, TiN and AuAl₂, and in an earlier test by 38 in VN."}, "notes": ["The spectrum is that of independent particles, without local fields or spin–orbit coupling. The free electrons' damping isn't calculated, but taken as 0.1 eV. The transitions between bands are smeared by 0.1 eV, and their lifetimes, which would smooth peaks and dips, are left out.", "A reflectance is a flat surface's at normal incidence, and the colour is that of its mirror reflection in daylight. They and ε are means over polarisations. The film is free-standing and has that mean ε, and the sunlight is AM1.5G. The sphere is far smaller than the wavelength, and a value for a range is a mean over photon energy.", "The lowest plasmon is taken as the first energy at which ε₁ rises through zero with an ε₂ under 2, or under 5 if that zero is sharp. The strongest peak of energy loss can lie far higher. Over 8 eV ε₁ often grazes zero, so the plasmon can be many eV wide, and another zero could have counted. Its energy hasn't been tested against measurement."], "structure": {"cell": {"a": 3.809, "c": 7.622}, "sites": [["Rh", "2a", 0, 0, 0], ["Rh", "4d", 0, 0.5, 0.25], ["Ir", "2b", 0, 0, 0.5]], "relaxed_in": "r²SCAN", "starting_structure": "a calculated one from the Materials Project"}, "values": {"unscreened_plasma_energy_of_free_electrons_eV": 8.87, "least_unscreened_plasma_energy_over_polarisations_eV": 8.47, "polarisation_of_plasmon_and_onset": "none, as they are those of the mean ε", "lowest_plasmon_eV": 9.21, "interband_onset_eV": null, "reflectance_percent": {"450 nm": 78, "550 nm": 82, "633 nm": 81, "650 nm": 81}, "permittivity_at_633_nm": {"ε1": -36, "ε2": 37}, "interband_ε2": {"0.5 eV": 147, "0.75 eV": 71, "1 eV": 55, "1.25 eV": 50, "1.5 eV": 48, "2 eV": 35, "3 eV": 16, "5 eV": 3.7}, "plasmonic_quality_−ε1/ε2_at_633_nm": 0.96, "colour_CIELAB": {"L*": 92, "a*": -1, "b*": 3, "C*": 3}, "sunlight_absorbed_by_an_opaque_piece_percent": 17, "daylight_through_a_10_nm_film_percent": 9, "width_of_hyperbolic_range_eV": 0.0, "absorption_of_a_small_sphere_in_water_um2_per_um3": {"400 to 700 nm": 6.3, "700 to 1350 nm": 1.5}, "mean_interband_ε2_from_800_to_2500_nm": 65}, "ground_state": {"method": "r²SCAN", "program": "dft", "energy_above_hull_meV_per_atom": 3, "magnetic_order": "none"}, "notes_on_the_results": {"notes": ["The free electrons' plasma energy is 8.87 eV (9.1 across c and 8.5 along c). With the transitions between bands, the lowest plasmon lies at 9.21 eV, where the mean ε₁ rises through zero and ε₂, with the free electrons' part, is 1.5.", "The mean ε₂ of the transitions between bands is already over 1 at 0.3 eV, the lowest energy that is looked at, so no onset is given. A clear window, in which it stays under 1 just above the plasmon, is looked for only where the plasmon lies under 5 eV.", "The absorption of a small sphere of it in water has no strong, clear peak between 0.5 and 5 eV, but rises to 71 μm² per μm³ by 5 eV. The sphere's plasmon needs ε₁ near −3.5 and a small ε₂."]}, "run_times": {"this_property": ["r²SCAN single point with independent-particle optics (4 atoms, 1,024 k-points, 38 empty bands): 2.4 min on 4 vCPUs (AMD EPYC)."]}}